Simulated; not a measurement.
{"material": "amorphous As₄₉Ge₂₁Te₂₀S₁₀", "family": "infrared chalcogenide glasses", "design": {"base": "As", "second": "Te", "second_percent": 20, "third": "Ge", "third_percent": 21, "fourth": "S", "fourth_percent": 10}, "nominal_atomic_percent": {"As": 49.0, "Ge": 21.0, "S": 10.0, "Te": 20.0}, "method": "One cell of this glass, which learned potentials quenched from the melt and DFT then relaxed. One cell's values scatter about the glass's. The melts were cooled under a load, which was chosen to bring six trial glasses near their measured densities. So fast a quench leaves more disorder than a real glass has, and the composition may really crystallise or unmix. VASP then calculated the cells in r²SCAN+rVV10 at one k-point, without spin. A cell counts as relaxed if no force is over 0.15 eV/Å. A learned potential proposes how the ions follow a strain or a field, and directions in which it slides are pinned. That can leave one cell's modulus a fifth too high. The moduli are Voigt's averages, an upper bound. Neighbours are counted within 0.4 Å of the sum of their covalent radii but not across four-membered rings, and their means are over the atoms. The mean bond length averages each kind of bond's median. The formation energy is from the elements' crystals and molecules, whose runs had their own cutoff and k-meshes, with no correction. The electrons' responses are plain r²SCAN's. The spectrum is of independent electrons on a finer mesh, with the empty bands raised by HSE06's shift. Tauc's line is fitted where α is 100,000 to 400,000 per cm. The index is at 1550 nm, from that spectrum alone. The index leaves out the defects' absorption, below the Tauc gap or under 0.25 eV in r²SCAN. A nearly gapless cell's index can be a fifth from the others'.", "check_against_measurements": {"summary": "Against measurements on chalcogenide films and glasses, this method's mean error, and its root-mean-square error in a change, were: density 3% low and 4% (32 cases, and 1 with no value); Young's modulus 14% low and 20% (32 cases); index 7% high and 11% (18 cases); dielectric constant κ 4% high and 24% (8 cases, and 2 with no value); Tauc gap 22% low and 29% (27 cases). Over amorphous materials of all sorts, they were 1% high and 2% for 50 bond lengths, and 1% high and 13% for 53 coordination numbers. Between like materials the Tauc gap did no better than predicting no change. There were too few cases to judge dielectric constant κ. No formation energy or thermal conductivity was compared.", "properties": {"density": {"bar": "met", "least_change_taken_as_resolved": "10%"}, "Young's modulus": {"bar": "missed, with an error in a change of 20%, against a bar of 13% and 44% for predicting no change", "least_change_taken_as_resolved": "22%"}, "refractive index": {"bar": "missed, with an error in a change of 11%, against a bar of 3.5% and 22% for predicting no change", "least_change_taken_as_resolved": "13%"}, "mean bond length": {"bar": "missed, with an error in a change of 2.7% among films, against a bar of 2% and 22% for predicting no change", "least_change_taken_as_resolved": "4%"}, "mean coordination number": {"bar": "missed, with an error in a change of 13% (15% among films), against a bar of 10% and 69% for predicting no change", "least_change_taken_as_resolved": "17%"}}, "failed": {"Tauc gap, between like materials": "an error in a change of 29%, against a bar of 9% and 24% for predicting no change"}}, "atoms_in_the_cell": {"As": 48, "Ge": 21, "S": 10, "Te": 20}, "density_g_per_cm3": 4.781, "youngs_modulus_gpa": 30.116, "mean_coordination": 2.929, "mean_bond_length_angstrom": 2.503, "formation_energy_ev_per_atom": 0.037, "refractive_index": 3.821, "tauc_gap_ev": 0.854, "bulk_modulus_gpa": 20.811, "shear_modulus_gpa": 11.962, "hse06_gap_between_levels_at_gamma_ev": 0.481, "failures": ["It gave no response to a field. Its ε∞ was very uneven or far too large, as a level in the gap can make it, and is left out."], "structure_from_the_learned_potential": {"cubic_cell_side_angstrom": 14.008, "positions_angstrom": {"As": [[12.946, 13.395, 12.242], [7.475, 12.821, 13.929], [1.53, 5.567, 0.444], [1.76, 2.538, 2.484], [1.929, 6.85, 3.928], [6.007, 1.73, 4.96], [7.935, 8.945, 0.614], [10.02, 12.162, 7.862], [10.084, 9.476, 1.781], [7.501, 12.39, 10.245], [13.422, 0.242, 3.733], [3.299, 4.364, 13.056], [10.815, 12.277, 11.687], [2.55, 7.255, 6.33], [7.069, 5.579, 11.224], [8.149, 0.504, 5.271], [7.244, 7.83, 4.126], [8.244, 9.395, 12.178], [4.799, 0.505, 8.594], [6.708, 8.023, 10.761], [6.92, 3.956, 4.587], [1.305, 8.377, 11.801], [1.824, 0.197, 3.286], [3.046, 7.313, 10.422], [0.445, 11.532, 11.569], [9.132, 5.465, 12.551], [12.217, 7.428, 2.982], [9.821, 1.649, 3.764], [6.943, 2.311, 0.817], [6.935, 13.392, 8.097], [10.733, 7.728, 4.945], [2.25, 7.871, 0.019], [1.441, 11.169, 4.303], [6.302, 0.056, 1.739], [0.417, 8.818, 3.564], [12.886, 12.249, 0.537], [3.232, 4.865, 10.679], [2.463, 12.761, 10.797], [2.046, 13.194, 1.01], [9.159, 9.486, 4.182], [0.708, 9.423, 1.158], [10.64, 0.513, 8.522], [11.285, 11.006, 9.597], [2.073, 1.922, 8.234], [4.675, 8.041, 12.182], [3.506, 9.458, 5.878], [13.265, 11.815, 3.382], [4.527, 9.818, 8.107]], "Ge": [[6.372, 11.191, 7.19], [5.636, 2.45, 7.297], [8.265, 3.235, 2.682], [12.85, 0.536, 1.359], [12.807, 1.715, 6.846], [5.309, 5.81, 12.959], [13.583, 11.792, 9.315], [5.473, 9.553, 4.334], [4.614, 5.894, 6.142], [2.438, 10.98, 2.056], [8.296, 6.506, 0.577], [9.922, 7.693, 11.848], [4.133, 0.526, 0.67], [9.384, 13.96, 10.548], [13.284, 7.007, 11.952], [9.141, 1.797, 7.105], [2.813, 11.586, 8.567], [5.991, 13.21, 12.006], [12.046, 6.212, 9.928], [8.633, 0.987, 13.664], [12.909, 3.691, 8.486]], "S": [[6.188, 11.578, 4.979], [10.289, 7.536, 9.658], [3.884, 2.48, 1.801], [4.19, 4.169, 7.58], [13.607, 5.262, 13.31], [8.609, 1.786, 11.566], [0.893, 10.517, 8.027], [11.312, 4.09, 10.07], [11.788, 8.41, 12.894], [6.208, 5.8, 0.989]], "Te": [[4.828, 9.991, 1.846], [9.825, 5.372, 2.356], [11.011, 1.908, 0.194], [0.086, 0.448, 9.24], [12.24, 9.264, 6.468], [13.301, 6.167, 7.687], [0.59, 2.069, 0.17], [4.192, 11.305, 12.202], [10.378, 12.093, 1.463], [8.421, 9.727, 7.693], [3.204, 13.468, 6.751], [0.973, 3.466, 10.292], [4.612, 1.397, 12.246], [13.655, 5.485, 4.057], [1.138, 2.892, 6.01], [10.714, 3.39, 5.576], [6.989, 7.145, 6.684], [4.629, 4.955, 3.759], [11.651, 11.841, 5.651], [7.71, 3.389, 8.498]]}}, "structure_relaxed_by_dft": {"cubic_cell_side_angstrom": 14.055, "positions_angstrom": {"As": [[12.839, 13.471, 12.305], [7.52, 12.853, 0.023], [1.572, 5.777, 0.426], [1.772, 2.714, 2.446], [1.889, 6.936, 3.9], [5.922, 1.764, 5.013], [7.964, 8.927, 0.661], [10.388, 11.897, 7.795], [10.197, 9.422, 1.706], [7.334, 12.312, 10.295], [13.51, 0.361, 3.749], [3.215, 4.407, 13.075], [10.847, 12.083, 11.811], [2.535, 7.339, 6.312], [7.048, 5.561, 11.225], [8.032, 0.476, 5.292], [7.311, 7.863, 4.048], [8.209, 9.373, 12.246], [4.68, 0.559, 8.669], [6.722, 8.013, 10.771], [6.919, 3.965, 4.616], [1.236, 8.538, 11.774], [1.89, 0.407, 3.337], [2.942, 7.375, 10.378], [0.505, 11.682, 11.757], [9.083, 5.427, 12.576], [12.39, 7.353, 2.788], [9.757, 1.589, 3.793], [6.999, 2.348, 0.764], [6.83, 13.49, 8.214], [10.89, 7.696, 4.799], [2.244, 8.092, 13.972], [1.777, 11.432, 4.477], [6.352, 0.131, 1.776], [0.296, 8.862, 3.495], [12.927, 12.331, 0.52], [3.116, 4.917, 10.683], [2.48, 12.923, 10.85], [2.122, 13.325, 1.084], [9.296, 9.478, 4.102], [0.749, 9.626, 1.18], [10.554, 0.176, 8.566], [11.456, 10.849, 9.732], [1.998, 1.892, 8.344], [4.626, 8.044, 12.108], [3.537, 9.54, 5.896], [13.668, 11.95, 3.442], [4.627, 9.836, 8.155]], "Ge": [[6.319, 11.342, 7.152], [5.583, 2.498, 7.356], [8.248, 3.222, 2.693], [12.886, 0.579, 1.386], [12.863, 1.611, 6.738], [5.261, 5.807, 12.947], [13.721, 11.719, 9.478], [5.495, 9.568, 4.282], [4.637, 6.019, 6.165], [2.556, 11.147, 2.189], [8.241, 6.469, 0.569], [9.898, 7.672, 11.886], [4.168, 0.611, 0.716], [9.362, 13.694, 10.636], [13.317, 7.075, 11.944], [9.094, 1.633, 7.175], [2.877, 11.6, 8.656], [6.017, 13.267, 12.141], [12.054, 6.214, 9.934], [8.715, 0.957, 13.735], [12.865, 3.629, 8.539]], "S": [[6.234, 11.608, 4.93], [10.249, 7.508, 9.679], [3.921, 2.596, 1.796], [4.243, 4.315, 7.635], [13.728, 5.363, 13.347], [8.761, 1.58, 11.568], [0.967, 10.454, 8.184], [11.321, 4.094, 10.17], [11.758, 8.395, 12.933], [6.101, 5.895, 0.958]], "Te": [[4.904, 10.13, 1.778], [9.786, 5.325, 2.341], [11.04, 1.994, 0.249], [14.015, 0.386, 9.243], [12.404, 9.208, 6.342], [13.265, 6.09, 7.659], [0.5, 2.19, 0.182], [4.137, 11.437, 12.333], [10.467, 12.061, 1.513], [8.449, 10.008, 7.814], [3.214, 13.432, 6.75], [0.936, 3.408, 10.391], [4.666, 1.429, 12.298], [13.724, 5.455, 4.023], [1.112, 2.899, 6.107], [10.71, 3.259, 5.654], [7.018, 7.236, 6.633], [4.691, 5.081, 3.783], [12.117, 11.859, 5.557], [7.721, 3.287, 8.569]]}}, "run_times": ["melt and quench on a learned NEP in LAMMPS, and an anneal on PET-MAD-S 1.6, 6 runs (99 to 101 atoms): 818 to 894 s each on 4 vCPUs (Intel Xeon).", "r²SCAN+rVV10 relaxation in VASP, 6 runs (99 to 101 atoms): 569 to 1,214 s each on 16 vCPUs (AMD EPYC, Intel Xeon).", "r²SCAN response to a field in VASP, 3 runs (99 to 101 atoms): 2,409 to 3,483 s each on 16 vCPUs (AMD EPYC, Intel Xeon).", "r²SCAN+rVV10 force constants in VASP, 3 runs (99 to 101 atoms): 555 to 752 s each on 16 vCPUs (AMD EPYC).", "r²SCAN+rVV10 elastic constants in VASP, 6 runs (99 to 101 atoms): 612 to 1,137 s each on 16 vCPUs (AMD EPYC, Intel Xeon).", "HSE06 levels in VASP, 4 runs (99 to 101 atoms): 167 to 397 s each on 16 vCPUs (AMD EPYC, Intel Xeon).", "r²SCAN optical spectrum in VASP, 4 runs (99 to 101 atoms): 437 to 825 s each on 16 vCPUs (AMD EPYC, Intel Xeon).", "r²SCAN response to a field in VASP, with no result: 70 s on 16 vCPUs (Intel Xeon)."]}